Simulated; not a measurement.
{"formula": "Cs2Na2CeSe4", "space_group": "C2/m", "property": "refractive index and optical absorption", "method": {"name": "r²SCAN+rVV10 by independent particles, moved to HSE06's gap, without excitons, local fields, phonons or spin–orbit coupling", "program": "dft", "known_error": "In our tests on 54 crystals with direct gaps over 1.2 eV, it missed the refractive index measured below the gap by 3% on average, while Abbe numbers were about a quarter too high, and absorption near the edge was often only half the measured."}, "notes": ["r²SCAN+rVV10 misplaces the f levels of Ce, so the transitions from or to them are unreliable.", "The onsets share the error of HSE06's gap. In our three tests on gaps that end in an empty f level, HSE06 without spin–orbit coupling lay 0 to 1.1 eV above the measured optical gap.", "Coordinates of k are in the reciprocal axes of the conventional cell.", "The remaining notes are on the crystal's structure and ground state.", "r²SCAN leaves the 4f electron of trivalent Ce at the Fermi level, which can make an insulator a metal. A partly filled 4f shell has several states in r²SCAN, and a calculation can end in one that is up to 0.1 eV per atom above the lowest."], "caution": "Some of these results are doubtful; see the notes after them.", "structure": {"cell": {"a": 16.5, "b": 4.493, "c": 8.273, "beta": 109.95}, "sites": [["Cs", "4i", 0.136, 0, 0.5619], ["Na", "4i", 0.3206, 0, 0.0245], ["Ce", "2a", 0, 0, 0], ["Se", "4i", 0.184, 0, 0.1707], ["Se", "4i", 0.4935, 0, 0.2247]], "relaxed_in": "r²SCAN+rVV10", "starting_structure": "a calculated one from the Alexandria database"}, "values": {"refractive_index_at_long_wavelengths": 2.23, "electronic_permittivity": 4.97, "refractive_index_at_589_nm": 2.76, "refractive_index_at_589_nm_by_polarisation": {"at 6° from c": 2.4, "nearly perpendicular to the bc plane": 2.77, "along b": 3.08}, "birefringence_at_long_wavelengths": 0.166, "birefringence_at_589_nm": 0.681, "abbe_number": null, "onset_of_direct_absorption_at_1_per_μm_eV": 2.08, "onset_above_band_gap_eV": 0.39, "onset_of_direct_absorption_at_10_per_μm_eV": 2.36, "direct_absorption_at_589_nm_per_μm": 2.0, "efficiency_of_an_ideal_solar_cell_0.5_μm_thick_by_direct_absorption_percent": 16.4}, "ground_state": {"method": "r²SCAN+rVV10", "program": "dft", "energy_above_hull_meV_per_atom": 32, "magnetic_order": "none"}, "notes_on_the_results": {"notes": ["Every transition is moved up by 0.97 eV, which makes the least direct gap 1.96 eV, as in HSE06. The band gap in HSE06 is 1.69 eV, and without phonons nothing is absorbed between the two.", "The transition across r²SCAN+rVV10's least direct gap, at the zone-boundary point k = (1, 0, −0.5), is forbidden or nearly so: its Kane energy 2|p|²/m is under 0.01 eV. The first transition at that point whose mean Kane energy is 1 eV or more lies 2.94 eV higher.", "Some polarisation reaches 1 per μm at 2.06 eV, and at 2.23 eV all of them do, a spread of 0.17 eV. The first polarisation lies along b and the last along c, 90° apart.", "Up to 9 eV, the mean ε₂, smoothed by 0.1 eV, has peaks of 4.0 at 2.5 eV, 3.0 at 4.2 eV, 4.8 at 5.3 eV and 6.0 at 6.4 eV.", "Light of 589 nm lies above the direct gap, so the index there is the real part of a complex one, which we haven't tested and which can change fast with the wavelength. The mean index doesn't rise from 656 nm to 486, where it is 2.50 and 2.30, so it has no Abbe number.", "Sunlight (AM1.5G) offers 22.9 mA/cm² above the band gap of 1.69 eV, of which a film 500 nm thick on a mirror, with no reflection at its front, absorbs 13.0 by direct transitions. With only the radiative loss of a perfect absorber with that gap, a film's efficiency would be 16.4%.", "Spin–orbit coupling, which is left out, narrows the least direct gap by 0.16 eV, and may move the onsets by as much. The absorption at 589 nm could then be much stronger.", "The remaining notes are on the crystal's structure and ground state.", "At its size, the gap in r²SCAN+rVV10 is typically 20 to 40% too narrow, by our tests, and can be under half the real one.", "Its Ce comes out tetravalent, with no moment, which is doubtful in a compound without N, O, F or Cl: in our tests Ce was trivalent in all 30 such compounds that had a gap and a measured structure, though most of their formulas ask for that. So the real crystal, if it exists, may have moments on Ce, and then a narrower gap or none, whatever the method's usual error."]}, "run_times": {"this_property": ["HSE06 single point with band energies (9 atoms, 72 k-points, bands at 6 k-points): 2.9 min on 16 vCPUs (AMD EPYC).", "r²SCAN+rVV10 single point with independent-particle optics (9 atoms, 60 k-points, 30-point k-mesh for the optics, 119 bands, k·p interpolation between the k-points): 2.1 min on 4 vCPUs (Intel Xeon).", "r²SCAN+rVV10 single point with independent-particle optics (9 atoms, 60 k-points, 1 k-point for the optics, 28 empty bands): 97 s on 4 vCPUs (Intel Xeon).", "Together these used 61 vCPU-minutes."]}}